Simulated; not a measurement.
{"material": "amorphous SiO₂/largely crystalline HfO₂ with an oxide layer of 75% Ce and 25% V", "family": "dipole layers between amorphous silica and largely crystalline hafnia", "design": {"dopant": "V", "codopant": "Ce", "share": 75}, "added_cations_1e14_per_cm2": {"Ce": 5.44, "V": 1.81}, "method": "Learned potentials made this structure. NEP89 quenched the two films, and PET-MAD relaxed them, and then, with every mass set to 25 u, melted the middle of the stack at 5000 K, held it at 3200 K for 4.5 ps, cooled it to 1400 K in 9 ps and then to 100 K, and relaxed it. r²SCAN at 500 eV (PAW, Γ point, dipole correction) then relaxed it for up to 12 steps, towards 0.12 eV/Å. Atoms tagged 0 stayed where the potentials put them, and those tagged 2 moved as one body. The undoped stacks' and crystalline oxides' values were calculated beforehand in the DFT code, with the same PAW files. A threshold shift is the vacuum step of a blank, which is the same stack with a layer of HfO₂, less this stack's.", "check_against_measurements": "This method missed its check: for six elements, differences between mean shifts were 0.32 V off, where 0.25 was allowed and predicting no change gives 0.44. That supports a large change's direction, and not its size. The other quantities are unchecked. No measured shift was compared for Ce. No measured shift was compared for V.", "limits": "There is no silicon channel, gate metal or fixed charge, and the layer was put at the interface by hand. The potentials have no explicit long-range electrostatics. PET-MAD's energies favour large dipoles more than r²SCAN's do, so it probably exaggerates differences between layers. The slab's free faces can set its gap. The melt's height is fixed by an assumed volume for each oxide, which the added thickness mostly repeats.", "note": "This is one small glass. Its step scatters from glass to glass by 0.6 to 1.2 V, depending on the layer, so only the mean of many is a prediction. A state's shares are as the DFT code divides it among the atoms, and another division would give other shares.", "zero_of_the_shifts": "The blank only adds HfO₂ to HfO₂, which should shift nothing, yet its vacuum step lies 0.26 ± 0.05 V from that of the stack with no layer, for an unknown cause. So the zero of these shifts is unsure by about that much, and those from the blank were mostly more negative than the measured ones.", "threshold_shift_of_all_cells_V": {"mean": -0.461, "standard_error": 0.061, "cells": 122, "mean_from_the_stack_with_no_layer": -0.198}, "r2SCAN": {"vacuum_step_hafnia_less_silica_eV": -0.455, "slab_gap_eV": 0.591, "highest_filled_state_shares": {"O": 0.95, "Si": 0.0, "Hf": 0.05, "Ce": 0.0, "V": 0.0}, "lowest_empty_state_shares": {"O": 0.03, "Si": 0.0, "Hf": 0.0, "Ce": 0.97, "V": 0.0}, "threshold_shift_V": -1.185, "largest_force_left_eV_per_angstrom": 0.117, "dopants": {"Ce": {"effective_coordination_number": 4.87, "oxygen_bond_angstrom": 2.226, "share_of_its_oxygens_on_Si": 0.35, "share_of_its_oxygens_on_Hf": 0.65}, "V": {"effective_coordination_number": 3.82, "oxygen_bond_angstrom": 1.709, "share_of_its_oxygens_on_Si": 0.0, "share_of_its_oxygens_on_Hf": 0.75}}, "Si_O_Si_bridges": 43, "oxygens_on_one_Si": 11, "O_O_bonds": 0}, "HSE06_on_that_structure": {"vacuum_step_hafnia_less_silica_eV": -0.459, "slab_gap_eV": 1.93}, "structure_from_the_learned_potentials": {"cell_angstrom": [10.5, 10.5, 30.0], "elements": "O O Si O Si O Si O O O O Si O Si O O Si O O O O O O Si O O O O Si O O O Si Si Si O O Si O O Si O Si O O Si Si O O Si O Si Si O Si Si O O O O O O O O O O O Si O O Si Si O O Hf Hf O O O Hf Hf O O O O Hf Hf O Hf O Hf Hf O O O O O O O Hf Hf O O O O O O O O O Hf Hf O O O Hf Hf O O Hf O Hf O O O O Hf O Hf Hf O Hf Hf O O O O O Hf O Hf O O O O Ce O O O O Ce O O Ce O V O Ce Ce O O V O Ce O O O O O", "tags": "0000110011101101010100000011000010000101101100111010111101000110010010101112212211121221222121112122111121111221121212222122211122211222121212211111111111111111111111111", "positions_angstrom": [[2.664, 7.051, 7.695], [5.564, 3.476, 8.167], [6.219, 0.589, 7.197], [2.446, 10.055, 9.107], [4.15, 4.248, 11.972], [7.149, 9.732, 10.363], [6.163, 3.412, 6.666], [1.375, 8.033, 5.662], [8.208, 8.631, 12.559], [7.178, 7.04, 10.489], [0.411, 6.812, 12.503], [8.824, 4.387, 7.484], [0.008, 0.239, 18.055], [5.443, 1.574, 12.318], [7.292, 1.156, 8.309], [0.779, 5.192, 10.558], [5.41, 6.345, 6.173], [4.056, 7.111, 10.06], [6.736, 7.254, 5.863], [8.607, 1.427, 10.676], [0.376, 8.959, 7.914], [8.032, 5.595, 8.164], [9.531, 3.603, 8.724], [0.558, 3.048, 8.746], [3.46, 4.846, 8.745], [6.916, 9.828, 6.462], [4.373, 5.845, 12.32], [6.664, 1.251, 13.327], [0.179, 8.973, 6.315], [4.008, 6.889, 5.479], [3.392, 2.081, 8.767], [5.607, 4.732, 5.849], [1.087, 3.868, 11.429], [7.649, 8.38, 6.654], [3.836, 6.4, 8.622], [9.908, 4.815, 6.344], [5.872, 1.86, 6.2], [3.079, 9.939, 12.902], [5.21, 6.528, 7.771], [1.377, 7.844, 10.175], [2.159, 8.853, 15.546], [7.77, 8.082, 8.264], [4.306, 7.38, 11.65], [9.581, 6.93, 9.936], [9.162, 8.438, 6.016], [3.307, 0.58, 8.144], [8.152, 6.848, 9.212], [5.13, 9.167, 18.625], [0.113, 3.201, 12.498], [0.934, 4.253, 6.238], [2.54, 4.118, 12.068], [4.21, 3.451, 9.03], [7.269, 0.829, 9.983], [4.271, 0.457, 12.446], [1.069, 9.221, 9.355], [7.105, 8.44, 11.364], [0.987, 2.714, 5.616], [4.653, 3.764, 10.535], [1.383, 4.032, 7.767], [1.86, 5.415, 5.605], [4.829, 0.07, 7.893], [1.107, 2.713, 10.235], [5.988, 1.514, 10.767], [2.594, 0.757, 6.689], [7.766, 3.491, 6.685], [2.614, 9.822, 16.876], [0.278, 0.039, 5.809], [2.464, 6.873, 6.075], [5.641, 8.213, 12.018], [0.528, 1.597, 7.998], [0.392, 6.751, 10.875], [1.073, 1.298, 6.468], [4.131, 4.921, 16.246], [1.301, 7.912, 16.971], [9.037, 5.202, 20.293], [2.361, 8.672, 24.101], [0.891, 8.675, 22.707], [1.838, 2.476, 19.83], [8.862, 8.683, 22.5], [2.363, 1.67, 24.1], [8.969, 8.572, 20.335], [6.846, 6.403, 16.236], [7.782, 6.844, 19.393], [1.215, 10.423, 24.521], [5.06, 6.684, 18.079], [2.362, 5.168, 24.098], [10.279, 3.421, 22.985], [2.52, 10.259, 19.943], [7.616, 5.173, 24.085], [3.66, 6.921, 24.471], [5.025, 6.922, 22.995], [3.515, 1.56, 20.399], [3.659, 10.421, 24.476], [4.824, 3.189, 20.76], [7.283, 4.155, 20.179], [1.392, 5.385, 16.775], [8.862, 1.672, 22.503], [3.163, 5.04, 18.855], [0.894, 5.171, 22.702], [5.023, 10.422, 22.997], [1.411, 3.911, 18.328], [8.76, 5.098, 17.384], [10.054, 6.525, 15.229], [0.138, 5.434, 18.991], [3.608, 8.676, 22.515], [10.333, 2.806, 18.191], [7.734, 9.382, 18.907], [3.173, 9.756, 14.523], [10.285, 8.153, 18.888], [6.137, 8.673, 22.701], [5.026, 3.421, 22.994], [8.62, 0.004, 17.432], [8.428, 1.324, 19.261], [6.14, 1.67, 22.708], [4.986, 7.08, 20.878], [10.281, 6.922, 22.983], [1.376, 9.325, 18.523], [8.912, 6.925, 24.453], [6.469, 10.42, 24.519], [7.614, 8.674, 24.086], [8.865, 5.174, 22.5], [4.052, 8.794, 20.285], [1.215, 3.422, 24.521], [8.911, 10.425, 24.463], [3.611, 1.669, 22.514], [4.606, 1.517, 18.683], [3.109, 6.52, 17.43], [4.918, 0.047, 20.931], [7.617, 1.671, 24.091], [10.277, 10.425, 22.988], [3.66, 3.418, 24.47], [6.668, 7.94, 17.786], [10.328, 1.707, 19.852], [6.14, 5.173, 22.7], [6.47, 3.426, 24.516], [1.218, 6.92, 24.516], [9.876, 6.901, 21.003], [8.91, 3.424, 24.456], [10.185, 6.668, 17.377], [3.611, 5.168, 22.514], [7.053, 1.799, 15.185], [0.893, 1.673, 22.706], [6.471, 6.924, 24.514], [8.761, 8.382, 16.747], [6.177, 9.287, 16.311], [6.615, 2.228, 19.415], [2.875, 7.323, 15.33], [9.992, 3.446, 20.856], [3.188, 8.398, 12.277], [2.654, 2.811, 17.008], [4.738, 0.142, 16.953], [0.079, 10.108, 10.268], [4.958, 2.11, 15.536], [9.165, 8.53, 14.531], [1.674, 0.159, 12.479], [3.623, 3.408, 15.761], [0.71, 9.03, 14.76], [1.397, 5.844, 14.34], [10.346, 1.002, 11.784], [2.48, 3.842, 14.575], [2.746, 7.799, 19.071], [7.283, 4.822, 16.639], [6.266, 4.094, 17.821], [5.214, 5.26, 19.771], [8.587, 0.376, 15.38], [4.896, 3.078, 12.834], [6.926, 1.251, 17.197], [10.135, 10.271, 20.772], [7.556, 3.684, 15.31]]}, "structure_after_r2SCAN": {"cell_angstrom": [10.5, 10.5, 30.0], "elements": "O O Si O Si O Si O O O O Si O Si O O Si O O O O O O Si O O O O Si O O O Si Si Si O O Si O O Si O Si O O Si Si O O Si O Si Si O Si Si O O O O O O O O O O O Si O O Si Si O O Hf Hf O O O Hf Hf O O O O Hf Hf O Hf O Hf Hf O O O O O O O Hf Hf O O O O O O O O O Hf Hf O O O Hf Hf O O Hf O Hf O O O O Hf O Hf Hf O Hf Hf O O O O O Hf O Hf O O O O Ce O O O O Ce O O Ce O V O Ce Ce O O V O Ce O O O O O", "tags": "0000110011101101010100000011000010000101101100111010111101000110010010101112212211121221222121112122111121111221121212222122211122211222121212211111111111111111111111111", "positions_angstrom": [[2.664, 7.051, 7.695], [5.564, 3.476, 8.167], [6.219, 0.589, 7.197], [2.446, 10.055, 9.107], [4.155, 4.219, 11.959], [7.082, 9.704, 10.287], [6.163, 3.412, 6.666], [1.375, 8.033, 5.662], [8.124, 8.576, 12.439], [7.076, 7.01, 10.434], [0.334, 6.598, 12.436], [8.824, 4.387, 7.484], [-0.541, -0.123, 17.942], [5.194, 1.405, 12.235], [7.292, 1.156, 8.309], [0.951, 5.302, 10.338], [5.41, 6.345, 6.173], [4.002, 7.097, 10.061], [6.736, 7.254, 5.863], [8.424, 1.444, 10.781], [0.376, 8.959, 7.914], [8.032, 5.595, 8.164], [9.531, 3.603, 8.724], [0.558, 3.048, 8.746], [3.46, 4.846, 8.745], [6.916, 9.828, 6.462], [4.469, 5.795, 12.298], [6.357, 0.924, 13.239], [0.179, 8.973, 6.315], [4.008, 6.889, 5.479], [3.392, 2.081, 8.767], [5.607, 4.732, 5.849], [1.107, 4.041, 11.333], [7.649, 8.38, 6.654], [3.836, 6.4, 8.622], [9.908, 4.815, 6.344], [5.872, 1.86, 6.2], [2.837, 9.77, 12.87], [5.21, 6.528, 7.771], [1.253, 7.993, 10.251], [1.693, 8.539, 15.389], [7.77, 8.082, 8.264], [4.261, 7.317, 11.652], [9.517, 6.893, 9.955], [9.162, 8.438, 6.016], [3.307, 0.58, 8.144], [8.107, 6.834, 9.203], [4.557, 8.792, 18.452], [0.032, 3.606, 12.427], [0.934, 4.253, 6.238], [2.535, 4.182, 12.052], [4.21, 3.451, 9.03], [7.158, 0.808, 9.975], [3.952, 0.36, 12.38], [1.019, 9.315, 9.346], [6.998, 8.419, 11.28], [0.987, 2.714, 5.616], [4.677, 3.761, 10.526], [1.383, 4.032, 7.767], [1.86, 5.415, 5.605], [4.829, 0.07, 7.893], [1.079, 2.765, 10.259], [5.785, 1.386, 10.698], [2.594, 0.757, 6.689], [7.766, 3.491, 6.685], [2.098, 9.431, 16.766], [0.278, 0.039, 5.809], [2.464, 6.873, 6.075], [5.556, 8.228, 11.985], [0.528, 1.597, 7.998], [0.368, 6.76, 10.819], [1.073, 1.298, 6.468], [3.493, 4.567, 15.985], [0.724, 7.546, 16.805], [8.476, 4.84, 20.154], [1.763, 8.308, 23.943], [0.292, 8.31, 22.55], [1.276, 2.119, 19.664], [8.263, 8.319, 22.342], [1.765, 1.306, 23.943], [8.415, 8.217, 20.192], [6.309, 6.099, 16.067], [7.314, 6.47, 19.089], [0.617, 10.059, 24.364], [4.479, 6.317, 17.886], [1.764, 4.804, 23.941], [9.68, 3.057, 22.828], [1.964, 9.906, 19.773], [7.017, 4.809, 23.927], [3.062, 6.556, 24.313], [4.427, 6.558, 22.837], [2.955, 1.197, 20.251], [3.061, 10.057, 24.318], [4.249, 2.836, 20.59], [6.673, 3.861, 20.007], [0.793, 5.008, 16.581], [8.264, 1.308, 22.345], [2.579, 4.676, 18.644], [0.296, 4.806, 22.544], [4.425, 10.058, 22.84], [0.812, 3.538, 18.162], [8.273, 4.7, 17.067], [9.542, 6.286, 15.028], [-0.442, 5.071, 18.817], [3.009, 8.312, 22.357], [9.757, 2.418, 18.029], [7.147, 9.032, 18.797], [2.818, 9.505, 14.483], [9.742, 7.792, 18.759], [5.539, 8.309, 22.544], [4.428, 3.057, 22.837], [8.049, -0.31, 17.38], [7.874, 0.955, 19.159], [5.541, 1.306, 22.551], [4.442, 6.725, 20.701], [9.682, 6.558, 22.826], [0.82, 8.947, 18.371], [8.314, 6.561, 24.295], [5.871, 10.056, 24.362], [7.016, 8.309, 23.929], [8.267, 4.81, 22.342], [3.476, 8.432, 20.135], [0.617, 3.058, 24.364], [8.312, 10.061, 24.306], [3.013, 1.305, 22.357], [4.075, 1.175, 18.553], [2.535, 6.178, 17.247], [4.342, -0.32, 20.766], [7.019, 1.307, 23.933], [9.679, 10.061, 22.83], [3.061, 3.053, 24.313], [6.114, 7.581, 17.64], [9.798, 1.328, 19.722], [5.541, 4.809, 22.543], [5.872, 3.061, 24.358], [0.619, 6.555, 24.358], [9.279, 6.533, 20.844], [8.312, 3.06, 24.298], [9.59, 6.344, 17.243], [3.013, 4.804, 22.357], [6.525, 1.487, 15.116], [0.295, 1.309, 22.548], [5.873, 6.56, 24.357], [8.24, 8.064, 16.637], [5.735, 9.014, 16.197], [6.077, 1.927, 19.261], [2.345, 7.004, 15.168], [9.406, 3.084, 20.68], [3.081, 8.269, 12.242], [2.134, 2.427, 16.898], [4.192, -0.204, 16.828], [0.012, 10.306, 10.14], [4.43, 1.725, 15.392], [8.729, 8.388, 14.503], [1.413, -0.028, 12.457], [3.059, 2.994, 15.61], [0.276, 8.889, 14.646], [0.8, 5.336, 14.257], [10.287, 1.108, 11.71], [1.868, 3.264, 14.431], [2.188, 7.419, 18.912], [6.736, 4.509, 16.439], [5.739, 3.763, 17.636], [4.567, 4.902, 19.609], [8.098, 0.073, 15.332], [4.742, 2.931, 12.788], [6.386, 0.954, 17.11], [9.575, 9.896, 20.616], [6.978, 3.374, 15.099]]}, "run_times": ["melt and quench of 2 cells with the learned potential PET-MAD, 64 runs (169 atoms): 2,076 to 7,426 s each on 4 vCPUs (AMD EPYC, Intel Xeon).", "r²SCAN relaxation, 126 runs (169 atoms): 527 to 4,284 s each on 16 vCPUs (AMD EPYC, Intel Xeon).", "HSE06 single point, 4 runs (169 atoms): 1,064 to 1,341 s each on 16 vCPUs (AMD EPYC, Intel Xeon).", "r²SCAN relaxation, with no result as it passed its time limit: 21,604 s on 16 vCPUs (Intel Xeon)."]}